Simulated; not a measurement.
{"formula": "Co2WGa", "space_group": "P4/mmm", "property": "magnetocrystalline anisotropy and orbital moments", "method": {"name": "r²SCAN with spin–orbit coupling, in the projected form, by second variation, summed by tetrahedra", "program": "dft", "known_error": "On 20 ferromagnetic metals in our tests, given their measured structures and orders, it had the measured easy direction for 16 and the anisotropy constant within a factor of two for 10, but another order can reverse its sign. r²SCAN has no unique form for spins that can tilt. On 60 random magnets with small cells, in the DFT code but with smearing, older PAW data and coarser k-meshes, the spin–orbit part in its multicollinear form, which we trust less, differed from the projected form's by a median of 21%, and had the other sign for 6. In the projected form, second variation came within 10% of self-consistent runs for 56 of the 58 of those that had both."}, "notes": ["In the calculated order, spins are opposed in all of the Co–Co pairs at 2.76 Å and in none at 3.10 Å. The real crystal's pattern can be another.", "With so heavy an element, second variation can be a third off a self-consistent result.", "The anisotropy is for 0 K, and includes the dipolar energy. We haven't tested the orbital moments against measurements.", "The remaining notes are on the crystal's structure and ground state.", "r²SCAN puts the magnetic metals Cr, Fe and Co too low in energy beside many of their compounds, so one that has been made can seem unstable, most of all where that element is among its competing phases.", "r²SCAN can give a metal moments that are too large, or that the real one lacks, and can choose the wrong order."], "values": {"anisotropy_constant_MJ_per_m3": 0.46, "anisotropy_energy_meV_per_magnetic_atom": 0.072, "easy_axis": "c", "direction_is_clear_of_the_k_point_error": true, "orbital_moments_μB": {"spins along c": {"Co": 0.078}, "spins along a": {"Co": 0.081}}}, "structure": {"cell": {"a": 2.757, "c": 6.59}, "sites": [["Co", "2g", 0, 0, 0.2646], ["W", "1c", 0.5, 0.5, 0], ["Ga", "1d", 0.5, 0.5, 0.5]], "relaxed_in": "r²SCAN", "starting_structure": "a calculated one from the Alexandria database"}, "ground_state": {"method": "r²SCAN", "program": "dft", "energy_above_hull_meV_per_atom": 47, "magnetic_order": "antiferromagnetic"}, "notes_on_the_results": {"notes": ["Spin–orbit coupling is added to the collinear state by second variation. In r²SCAN the spin moments within atomic spheres are Co ±1.29 μB.", "The easy axis is c. Spins at right angles to it, along a, cost 0.072 meV per magnetic atom more, so K = 0.46 MJ/m³.", "In meV per magnetic atom, the energy along a less that along c is made of +0.063 from spin–orbit coupling in second variation with smearing, +0.001 from removing the smearing and +0.009 from the dipolar fields between the atoms (without a sample's shape). Half the change in each element's spin–orbit energy is Co −0.003, W +0.057, Ga −0.011. That splits what two elements cause together equally between them, and would add up to the first part if second order were exact.", "Orbital moments are means over a site's atoms, projected on orthogonalised (Löwdin) atomic orbitals, in second variation, and positive where parallel to the atom's spin.", "The dipolar part is summed over the spin density of the run without spin–orbit coupling. It leaves out each atom's field on itself, taking an atom to be all the points that lie nearest to it. With touching spheres as the atoms, it would be +0.007 meV per magnetic atom, in place of +0.009.", "In its projected form, r²SCAN sees the spin density only along the direction that is being tested, so a tilt of the spins away from that direction has no exchange field.", "The finest k-mesh has 4,096 points. The directions' energies are summed on it by tetrahedra, which have no smearing but converge more slowly with the k-mesh. The density, the spin and orbital moments and the elements' shares have a Gaussian smearing of 0.1 eV. The PAW data and the cutoff, of 561 eV, are the defaults of the DFT code."]}, "run_times": {"this_property": ["r²SCAN single point (8 atoms, 512 k-points, spin-polarised): 27 s on 4 vCPUs (Intel Xeon).", "NumPy and SciPy, dipolar sum over the spin density: 4 s on 4 vCPUs (Intel Xeon).", "r²SCAN single point with force-theorem magnetic anisotropy, continued from the converged state, 2 runs (8 atoms, 512 k-points, spin-polarised): 75 s and 3.9 min (4,096-point k-mesh for the non-self-consistent bands) on 4 vCPUs (Intel Xeon).", "Together these used 23 vCPU-minutes."]}}